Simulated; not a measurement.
{"title": "Infrared bands before and after a step. SiH₂Cl₂(g) → SiHCl₂* + H*, at the two atoms of one dimer (bare Ge and bare Ge) on Si(001)-2×1", "sort": "dissociative adsorption", "process": "epitaxy on Si from the vapour, or its doping, pretreatment or contamination", "equation": "SiH₂Cl₂(g) → SiHCl₂* + H*", "surface": "Si(001)-2×1: rows of dimers, eight to a cell. It is clean. The site is the two atoms of one dimer (Ge and Ge), which are bare. In the equation, * marks a group on the surface.", "molecules": ["dichlorosilane"], "series": [{"series": "dissociative adsorption, as the site's atoms change (reaction: SiH₂Cl₂(g) → SiHCl₂* + H*; crystal: Si; face: (001)-2×1; cover of the other sites: none; site: the two atoms of one dimer)", "what_changes": "the site's atoms", "here": "at the two atoms of one dimer (bare Ge and bare Ge)"}, {"series": "dissociative adsorption, as the reaction changes (crystal: Si; face: (001)-2×1; cover of the other sites: none; at the two atoms of one dimer (bare Ge and bare Ge))", "what_changes": "the reaction", "here": "SiH₂Cl₂(g) → SiHCl₂* + H*"}, {"series": "dissociative adsorption, as the crystal changes (reaction: SiH₂Cl₂(g) → SiHCl₂* + H*; face: (001)-2×1; cover of the other sites: none; strain: that of growth on Si; at the two atoms of one dimer (bare Ge and bare Ge))", "what_changes": "the crystal", "here": "Si"}, {"series": "dissociative adsorption, as the cover of the other sites changes (reaction: SiH₂Cl₂(g) → SiHCl₂* + H*; crystal: Si; face: (001)-2×1; at the two atoms of one dimer (bare Ge and bare Ge))", "what_changes": "the cover of the other sites", "here": "none"}, {"series": "dissociative adsorption, as the site changes (reaction: SiH₂Cl₂(g) → SiHCl₂* + H*; crystal: Si; face: (001)-2×1; cover of the other sites: none; site's atoms: Ge and Ge)", "what_changes": "the site", "here": "at the two atoms of one dimer (bare Ge and bare Ge)"}], "method": {"structures": "The slab has 7 atomic layers, and was built at the bulk's r²SCAN+rVV10 lattice constants. Its lowest two layers are held, as is the underside's ending of H. The top's reconstruction and cover were chosen, and weren't tested against others. A learned potential (or in a few steps a rule) proposed the step's product, and r²SCAN+rVV10 in our DFT code relaxed it and the surface before the step. Lower forms may exist. The periodic cell is 15.37 by 15.37 Å at 90°, with about 10 Å of vacuum along z. For this record each method relaxed all but the 64 held atoms again, in that same cell, by our quasi-Newton optimiser on VASP's forces, to 0.015 eV/Å unless a doubt says otherwise.", "dft": "Plane-wave PAW DFT in VASP 6.6.1, with a cutoff of 520 eV, the single k-point (0.25, 0.25), Gaussian smearing of 0.02 eV, a dipole correction, and no spin unless a note says so. A value is r²SCAN+rVV10's unless it names another method.", "vibrations": "Each method's force constants are from central differences of its forces, at ±0.03 Å, or ±0.015 Å for an H on C, N, O, F or another H. Only the atoms whose positions are listed move: the added and the reacting groups, some other groups whose bond to H the step stretches, shortens or turns, and some of the atoms that hold them. The others are held in place, and atoms that a translation of the slab relates share their constants.", "bands": "A band gathers nearby modes with one assignment, and gives their summed intensity and their mean wavenumber, weighted by the intensities of r²SCAN+rVV10's modes. Another method's modes, and those with every moving H replaced by D, are matched by overlap, and left out where that is poor. Modes under 300 cm⁻¹ aren't given, nor the slab's own, nor most that are dark because like groups move out of phase. A band's coupling is the kinetic energy that the held neighbours would have as free masses, as a share of its own. It's stated from 4%, where the band is less sure, and the band is left out from 8%, or from 30% for a ligand's own motion. Some that are given still lie among the slab's own phonons, and would mix with them.", "assignments": "Our code makes the assignments, by each bond's share of the potential energy and the bends' kinetic energies. Shares are rough for bends, and for bonds in a ring or a bridge, so a name with a share under half is unsure too. “On” lists a group's bonded neighbours, and a dash says nothing of a bond's order. Symmetric and antisymmetric compare a bridge's bonds to like atoms, and otherwise the like bonds of the atom that is named first. A force constant is the Cartesian one between the bond's two atoms, along the bond, and not a valence one.", "intensities": "An intensity is the usual double-harmonic one, per mole of cells, for only the named directions of the field. The normal one is from the slope of the whole cell's dipole, so it includes the slab's screening, and is that for a field in the vacuum. That slope is found from the forces in fields of ±0.1 V/Å. The in-plane one sums both directions, from PBEsol's Born charges by perturbation theory, with no dipole correction. These are rough on so few k-points, and what their sum misses zero by is taken off the slab's own heavy atoms. ", "anharmonicity": "“With anharmonicity” is an estimate for stretches of H, which takes each bond as a Morse oscillator whose exponent is from DFT's forces at ±0.06 Å, with one exponent for all of a carbon's H. It's rough for hydrogen-bonded groups."}, "known_errors": ["Against 31 measured bands of groups on semiconductors, r²SCAN+rVV10's wavenumbers (with anharmonicity for stretches of H, and otherwise harmonic) are a median 0.6% off, or 12 cm⁻¹, with 12 too high. 30 are within 6%, and the worst is 7% off. Of 23 differences of 20 cm⁻¹ or more between like bands, 23 have the right sign, and their median error is 30%. That passed our marks, which were a median of 2.5%, nine in ten within 6%, four signs in five, and differences to 50%.", "Intensities weren't checked on surfaces. In 21 measured bands of 8 small gases, r²SCAN+rVV10's are a median 18% off, and lie between 0.7 and 1.6 times the measured ones, which are themselves unsure by 10 to 20%.", "On 10 structures, letting one more shell of atoms move moved the bands above 1200 cm⁻¹ by a median of under 0.1% (at most 0.9%), and moved or split the lower ones by a median 0.7% (at most 7.4%). The former's intensities of over 10 km/mol changed by a median of under 1% (at most 87%).", "On 10 structures, a cutoff of 800 eV with finer grids (or on a metal a finer k-mesh and semicore shells) moved the bands above 1200 cm⁻¹ by a median 0.4% (at most 0.9%), and moved or split the lower ones by a median 0.2% (at most 2.1%). The former's intensities of over 10 km/mol changed by a median 3% (at most 25%).", "Wavenumbers are unscaled, and are for this one structure at rest, with its periodic images moving in phase. Overtones, Fermi resonances, line widths, temperature, other conformers and sites, and coupling to groups that are held are all left out."], "after_the_step": {"moving_atoms": "Ge₂SiH₂Cl₂", "modes_given": "9 of 21", "bands": [{"assignment": "Si–H stretch of SiH on two Cl and Ge", "at": "Si145", "modes": 1, "harmonic_per_cm": {"r²SCAN+rVV10": 2207, "rev-vdW-DF2": 2124, "PBEsol": 2137}, "with_anharmonicity_per_cm": 2125, "harmonic_with_D_per_cm": 1588, "normal_intensity_km_per_mol": {"r²SCAN+rVV10": 0.1, "rev-vdW-DF2": 0.1, "PBEsol": 0.2}, "in_plane_intensity_km_per_mol": {"PBEsol": 160}, "bond_Å": {"r²SCAN+rVV10": 1.481, "rev-vdW-DF2": 1.495, "PBEsol": 1.497}, "force_constant_eV_per_Å2": 17.0}, {"assignment": "Ge–H stretch of GeH on Ge and two Si", "at": "Ge11", "modes": 1, "harmonic_per_cm": {"r²SCAN+rVV10": 2080, "rev-vdW-DF2": 1982, "PBEsol": 2011}, "with_anharmonicity_per_cm": 1999, "harmonic_with_D_per_cm": 1480, "normal_intensity_km_per_mol": {"r²SCAN+rVV10": 15, "rev-vdW-DF2": 14, "PBEsol": 12}, "in_plane_intensity_km_per_mol": {"PBEsol": 13}, "bond_Å": {"r²SCAN+rVV10": 1.537, "rev-vdW-DF2": 1.554, "PBEsol": 1.547}, "force_constant_eV_per_Å2": 15.3}, {"assignment": "bend of SiH on two Cl and Ge", "at": "Si145", "modes": 1, "harmonic_per_cm": {"r²SCAN+rVV10": 780, "rev-vdW-DF2": 744, "PBEsol": 736}, "normal_intensity_km_per_mol": {"r²SCAN+rVV10": 0.1, "rev-vdW-DF2": 0.4, "PBEsol": 0.3}, "in_plane_intensity_km_per_mol": {"PBEsol": 47}}, {"assignment": "bend of SiH on two Cl and Ge", "at": "Si145", "modes": 1, "harmonic_per_cm": {"r²SCAN+rVV10": 735, "rev-vdW-DF2": 701, "PBEsol": 696}, "harmonic_with_D_per_cm": 560, "normal_intensity_km_per_mol": {"r²SCAN+rVV10": 82, "rev-vdW-DF2": 77, "PBEsol": 77}, "in_plane_intensity_km_per_mol": {"PBEsol": 130}}, {"assignment": "antisymmetric Si–Cl stretch of Cl on Si", "at": "Cl146 Cl147", "share_percent": 76, "modes": 1, "harmonic_per_cm": {"r²SCAN+rVV10": 569, "rev-vdW-DF2": 543, "PBEsol": 559}, "normal_intensity_km_per_mol": {"r²SCAN+rVV10": 0.4, "rev-vdW-DF2": 0.7, "PBEsol": 0.4}, "in_plane_intensity_km_per_mol": {"PBEsol": 110}, "bond_Å": {"r²SCAN+rVV10": 2.049, "rev-vdW-DF2": 2.068, "PBEsol": 2.055}, "force_constant_eV_per_Å2": 14.9}, {"assignment": "bend of GeH on Ge and two Si", "at": "Ge11", "modes": 2, "harmonic_per_cm": {"r²SCAN+rVV10": 565, "rev-vdW-DF2": 533, "PBEsol": 533}, "range_per_cm": [551, 570], "harmonic_with_D_per_cm": 403, "normal_intensity_km_per_mol": {"r²SCAN+rVV10": 0.2, "rev-vdW-DF2": 0.1, "PBEsol": 0.0}, "in_plane_intensity_km_per_mol": {"PBEsol": 550}}, {"assignment": "symmetric Si–Cl stretch of Cl on Si", "at": "Cl146 Cl147", "modes": 1, "harmonic_per_cm": {"r²SCAN+rVV10": 521, "rev-vdW-DF2": 497, "PBEsol": 511}, "harmonic_with_D_per_cm": 505, "normal_intensity_km_per_mol": {"r²SCAN+rVV10": 40, "rev-vdW-DF2": 38, "PBEsol": 40}, "in_plane_intensity_km_per_mol": {"PBEsol": 4.3}, "bond_Å": {"r²SCAN+rVV10": 2.049, "rev-vdW-DF2": 2.068, "PBEsol": 2.055}, "force_constant_eV_per_Å2": 14.9}, {"assignment": "Ge–Si stretch of SiH on two Cl and Ge", "at": "Si145", "share_percent": 67, "modes": 1, "harmonic_per_cm": {"r²SCAN+rVV10": 354, "rev-vdW-DF2": 338, "PBEsol": 340}, "harmonic_with_D_per_cm": 341, "normal_intensity_km_per_mol": {"r²SCAN+rVV10": 0.1, "rev-vdW-DF2": 0.3, "PBEsol": 0.1}, "in_plane_intensity_km_per_mol": {"PBEsol": 1.6}, "bond_Å": {"r²SCAN+rVV10": 2.357, "rev-vdW-DF2": 2.372, "PBEsol": 2.367}, "force_constant_eV_per_Å2": 9.3}], "agreement": "rev-vdW-DF2's wavenumbers lie a mean 4.6% below r²SCAN+rVV10's, and it agrees on the order of 7 of 7 pairs of bands 20 to 200 cm⁻¹ apart. PBEsol's wavenumbers lie a mean 3.8% below r²SCAN+rVV10's, and it agrees on the order of 7 of 7 pairs of bands 20 to 200 cm⁻¹ apart.", "positions_Å": "Ge11 8.29 7.69 13.76; Ge12 10.78 7.69 13.76; Si145 11.85 7.73 15.86; Cl146 11.37 9.49 16.80; Cl147 11.22 6.13 16.97; H148 7.82 7.69 15.22; H149 13.32 7.67 15.77"}, "difference_spectrum": {"about": "r²SCAN+rVV10's harmonic spectrum of the moving groups alone, after the step less before, for a field along the normal, with Gaussian lines 20 cm⁻¹ wide at half height. These are its largest peaks above 950 cm⁻¹ that come from the bands given, each as the km/mol of one line of the same height. A band that only shifts makes a loss beside a gain, though one of the two can be too low or too weak to be listed. Gases aren't included. Nor are any groups that were held, whose intensities can change by as much or more, as an adsorbate screens or turns them.", "peaks": [{"per_cm": 2080, "gain": 15, "mostly": "Ge–H stretch of GeH on Ge and two Si"}]}, "notes": ["No bands were calculated before the step, where the reacting site has only bare atoms."], "run_times": ["r²SCAN+rVV10 relaxation in VASP, after a rough warm-up in PBEsol (149 atoms): 891 s on 32 vCPUs (AMD EPYC).", "r²SCAN+rVV10 force constants and dipole derivatives by finite differences in VASP, after a rough warm-up in PBEsol, 2 runs (149 atoms): 7,374 to 13,128 s each on 32 vCPUs (AMD EPYC).", "r²SCAN+rVV10 forces in two fields along the normal in VASP, after a rough warm-up in PBEsol (149 atoms): 1,028 s on 32 vCPUs (AMD EPYC).", "rev-vdW-DF2 relaxation in VASP, after a rough warm-up in PBEsol (149 atoms): 2,130 s on 16 vCPUs (AMD EPYC).", "rev-vdW-DF2 force constants and dipole derivatives by finite differences in VASP, after a rough warm-up in PBEsol (149 atoms): 18,498 s on 16 vCPUs (AMD EPYC).", "rev-vdW-DF2 forces in two fields along the normal in VASP, after a rough warm-up in PBEsol (149 atoms): 1,209 s on 16 vCPUs (Intel Xeon).", "PBEsol relaxation in VASP, after a rough warm-up in PBEsol (149 atoms): 863 s on 16 vCPUs (AMD EPYC).", "PBEsol force constants and dipole derivatives by finite differences in VASP, after a rough warm-up in PBEsol (149 atoms): 10,669 s on 16 vCPUs (AMD EPYC).", "PBEsol Born charges by perturbation theory in VASP, after a rough warm-up in PBEsol (149 atoms): 2,195 s on 16 vCPUs (AMD EPYC).", "PBEsol forces in two fields along the normal in VASP, after a rough warm-up in PBEsol (149 atoms): 687 s on 16 vCPUs (AMD EPYC)."]}